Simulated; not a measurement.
{"series": "A molecule parts over two of the surface's atoms (the proton's relay: none; the surface: hydroxylated bixbyite In₂O₃(111), with 3.4 bridging OH per nm²; the atoms to which its halves are drawn: In and O)", "what_changes": "the etchant", "about": "These values are gathered from the members' own records, and the series may have further members that aren't given here. A pair of members is compared in the methods that have both. The methods disagree on it if two put it in opposite orders, each by more than any stated margin, and it's otherwise too close to tell if one is within that margin. Signs are counted likewise. A percentage is null where the mean size is within the margin. Agreement between methods doesn't show that they're right.", "quantities": [{"quantity": "the largest rise on the whole way from the reactants to the products, any desorption included, in eV", "methods_and_checks": ["Plane-wave PAW DFT on slabs in VASP 6.6.1, with no zero-point terms. A learned potential proposed the structures, r²SCAN+rVV10 converged them, and any other method is a single point on those. This sort of step hasn't been checked against measurements. Where 17 saddles from the same search were set against experiments, mostly for small molecules on silicon and metals, r²SCAN+rVV10's energy from the gas was off by 0.38 eV on average (70% of their mean size), and too low in 16. These checks, and any counts of repeated searches, are from calculations in our DFT code, another code. The quickest 26 of 28 steps that were searched afresh in both codes had the same sort of outcome, though in one a search found only a part of the path. Their r²SCAN+rVV10 barriers and other energies differed by a mean 0.018 eV (under 2%), and by at most 0.05 eV but for two reaction energies (0.13 and 0.28 eV), whose searches probably found different products. The other 2 weren't compared. RPBE has no dispersion term, so can put a state that dispersion binds, as it does a large adsorbed molecule, far too high. The methods' agreement is therefore also counted without it."], "members": [{"member": "HBr", "note": "No saddle was found.", "r²SCAN+rVV10": 0.0}, {"member": "HCl", "note": "No saddle was found.", "r²SCAN+rVV10": 0.0}, {"member": "HF", "note": "A path with no barrier was found. The rise from the adsorbed complex is unknown."}]}, {"quantity": "the reaction energy, in eV", "methods_and_checks": ["Plane-wave PAW DFT on slabs in VASP 6.6.1, with no zero-point terms. A learned potential proposed the structures, r²SCAN+rVV10 converged them, and any other method is a single point on those. This sort of step hasn't been checked against measurements. Where 17 saddles from the same search were set against experiments, mostly for small molecules on silicon and metals, r²SCAN+rVV10's energy from the gas was off by 0.38 eV on average (70% of their mean size), and too low in 16. These checks, and any counts of repeated searches, are from calculations in our DFT code, another code. The quickest 26 of 28 steps that were searched afresh in both codes had the same sort of outcome, though in one a search found only a part of the path. Their r²SCAN+rVV10 barriers and other energies differed by a mean 0.018 eV (under 2%), and by at most 0.05 eV but for two reaction energies (0.13 and 0.28 eV), whose searches probably found different products. The other 2 weren't compared. RPBE has no dispersion term, so can put a state that dispersion binds, as it does a large adsorbed molecule, far too high. The methods' agreement is therefore also counted without it."], "members": [{"member": "HBr", "note": "Its path ends as Br (held as an anion, with a Bader charge of -0.7, near the surface but with no covalent bond to it) + H (on 1 O). It's to the lowest product found, which is at another bond or site than the path. The path's own is -1.90 eV in r²SCAN+rVV10.", "r²SCAN+rVV10": -2.16, "HSE06-D3(BJ)": -2.27, "rev-vdW-DF2": -1.86, "RPBE": -1.28}, {"member": "HCl", "note": "Its path ends as Cl (on 1 In) + H (on 1 O).", "r²SCAN+rVV10": -1.97, "HSE06-D3(BJ)": -2.03, "rev-vdW-DF2": -1.68, "RPBE": -1.14}, {"member": "HF", "note": "Its path ends as F (on 1 In) + H (on 1 O).", "r²SCAN+rVV10": -1.55, "HSE06-D3(BJ)": -1.47, "rev-vdW-DF2": -1.29, "RPBE": -0.89}], "agreement": {"margin": 0.03, "all methods but RPBE": {"on_each_member's_sign": {"agree": 3, "disagree": 0}, "on_each_pair's_order": {"agree": 3, "disagree": 0}}, "all methods": {"on_each_member's_sign": {"agree": 3, "disagree": 0}, "on_each_pair's_order": {"agree": 3, "disagree": 0}}, "HSE06-D3(BJ) against r²SCAN+rVV10": {"on_each_member's_sign": {"agree": 3, "disagree": 0}, "on_each_pair's_order": {"agree": 3, "disagree": 0}, "mean_difference": -0.03, "mean_absolute_difference_as_percent_of_the_mean_size": 4.4, "mean_absolute_difference_in_changes_between_members_as_percent_of_their_mean_size": 31.1}, "rev-vdW-DF2 against r²SCAN+rVV10": {"on_each_member's_sign": {"agree": 3, "disagree": 0}, "on_each_pair's_order": {"agree": 3, "disagree": 0}, "mean_difference": 0.283, "mean_absolute_difference_as_percent_of_the_mean_size": 15.0, "mean_absolute_difference_in_changes_between_members_as_percent_of_their_mean_size": 6.6}, "RPBE against r²SCAN+rVV10": {"on_each_member's_sign": {"agree": 3, "disagree": 0}, "on_each_pair's_order": {"agree": 3, "disagree": 0}, "mean_difference": 0.79, "mean_absolute_difference_as_percent_of_the_mean_size": 41.7, "mean_absolute_difference_in_changes_between_members_as_percent_of_their_mean_size": 36.1}}}]}